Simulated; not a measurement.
{"material": "amorphous SiO₂/largely crystalline HfO₂ with an oxide layer of 75% Lu and 25% Pm", "family": "dipole layers between amorphous silica and largely crystalline hafnia", "design": {"dopant": "Pm", "codopant": "Lu", "share": 75}, "added_cations_1e14_per_cm2": {"Lu": 5.44, "Pm": 1.81}, "method": "Learned potentials made this structure. NEP89 quenched the two films, and PET-MAD relaxed them, and then, with every mass set to 25 u, melted the middle of the stack at 5000 K, held it at 3200 K for 4.5 ps, cooled it to 1400 K in 9 ps and then to 100 K, and relaxed it. r²SCAN in our DFT code at 500 eV (PAW, Γ point, dipole correction) then relaxed it for up to 12 steps, towards 0.12 eV/Å. Atoms tagged 0 stayed where the potentials put them, and those tagged 2 moved as one body. The undoped stacks' and crystalline oxides' values were calculated beforehand in our DFT code, with the same PAW files. A threshold shift is the vacuum step of a blank, which is the same stack with a layer of HfO₂, less this stack's. The learned potential is poor for open 4f shells, so it melted La in place of Pm, and only the DFT relaxation tells the two apart. There Pm is trivalent, with its 4f electrons held in the core, so their levels are left out of the gap.", "check_against_measurements": "This method missed its check: for six elements, differences between mean shifts were 0.32 V off, where 0.25 was allowed and predicting no change gives 0.44. That supports a large change's direction, and not its size. The other quantities are unchecked. No measured shift was compared for Lu. No measured shift was compared for Pm.", "limits": "There is no silicon channel, gate metal or fixed charge, and the layer was put at the interface by hand. The potentials have no explicit long-range electrostatics. PET-MAD's energies favour large dipoles more than r²SCAN's do, so it probably exaggerates differences between layers. The slab's free faces can set its gap. The melt's height is fixed by an assumed volume for each oxide, which the added thickness mostly repeats.", "note": "This is one small glass. Its step scatters from glass to glass by 0.6 to 1.2 V, depending on the layer, so only the mean of many is a prediction. A state's shares are as our DFT code divides it among the atoms, and another division would give other shares.", "caution": "Some of these results are doubtful; see the notes after them.", "zero_of_the_shifts": "The blank only adds HfO₂ to HfO₂, which should shift nothing, yet its vacuum step lies 0.26 ± 0.05 V from that of the stack with no layer, for an unknown cause. So the zero of these shifts is unsure by about that much, and those from the blank were mostly more negative than the measured ones.", "threshold_shift_of_all_cells_V": {"mean": -0.288, "standard_error": 0.068, "cells": 128, "mean_from_the_stack_with_no_layer": -0.024}, "r2SCAN": {"vacuum_step_hafnia_less_silica_eV": -0.379, "slab_gap_eV": 4.28, "highest_filled_state_shares": {"Si": 0.0, "O": 0.92, "Hf": 0.03, "Pm": 0.0, "Lu": 0.05}, "lowest_empty_state_shares": {"Si": 0.0, "O": 0.39, "Hf": 0.6, "Pm": 0.0, "Lu": 0.0}, "threshold_shift_V": -1.462, "largest_force_left_eV_per_angstrom": 0.114, "dopants": {"Lu": {"effective_coordination_number": 5.69, "oxygen_bond_angstrom": 2.234, "share_of_its_oxygens_on_Si": 0.44, "share_of_its_oxygens_on_Hf": 0.56}, "Pm": {"effective_coordination_number": 5.9, "oxygen_bond_angstrom": 2.389, "share_of_its_oxygens_on_Si": 0.54, "share_of_its_oxygens_on_Hf": 0.46}}, "Si_O_Si_bridges": 42, "oxygens_on_one_Si": 12, "O_O_bonds": 0}, "structure_from_the_learned_potentials": {"cell_angstrom": [10.5, 10.5, 29.0], "elements": "Si O O O O Si Si O O O Si O Si O O Si Si O Si Si O O O O O O O Si O O Si O O O O O O O Si O Si Si O O Si O Si O O O O Si O O O O Si O O O Si O O Si O O Si O O Si Si Si O O O O Hf O O Hf Hf O O O O O Hf O O O O O Hf O O O Hf O O O O O O Hf O O Hf Hf Hf O O O O O Hf O O Hf Hf Hf O O Hf O O Hf O O O O Hf Hf O O Hf O Hf O Hf Hf O Hf Hf O Pm O O O O Lu Pm Lu O Lu O Lu O O O O O Lu O Lu", "tags": "11111010010010001101010101001101001111001001101010010010000111100101101111211121121112111212112221221111212212122111111222222121212211222212222211111111111111111111", "positions_angstrom": [[8.848, 4.809, 11.629], [7.336, 9.484, 12.023], [1.163, 0.408, 12.205], [9.285, 0.236, 13.586], [9.521, 4.756, 13.092], [1.683, 9.349, 5.97], [9.15, 6.879, 9.62], [3.358, 4.165, 8.565], [4.925, 0.256, 5.727], [8.2, 7.982, 10.291], [9.61, 0.079, 6.154], [5.833, 0.377, 8.194], [3.181, 3.625, 11.034], [0.012, 7.313, 8.846], [5.95, 8.423, 5.398], [5.747, 9.278, 8.464], [8.396, 2.333, 10.12], [2.748, 3.276, 12.526], [7.364, 8.308, 6.242], [6.067, 3.566, 11.692], [2.105, 6.207, 7.813], [1.271, 5.956, 14.918], [8.967, 1.576, 5.976], [0.181, 2.405, 13.352], [4.511, 8.769, 7.518], [5.562, 9.136, 10.022], [7.072, 8.589, 7.825], [4.584, 9.181, 5.924], [9.201, 1.284, 11.176], [5.234, 0.064, 12.387], [1.116, 0.447, 8.275], [7.215, 4.742, 11.842], [8.209, 4.13, 6.666], [3.106, 8.949, 5.246], [8.887, 7.694, 13.08], [2.778, 6.708, 12.936], [6.887, 2.402, 10.771], [4.728, 4.217, 11.035], [8.014, 2.541, 6.898], [8.266, 6.064, 8.566], [8.679, 8.52, 11.764], [0.682, 6.831, 7.441], [0.907, 7.991, 6.363], [10.161, 9.082, 11.335], [5.736, 9.25, 11.62], [1.533, 2.036, 8.26], [10.204, 1.132, 12.565], [8.243, 2.182, 8.47], [2.028, 4.665, 10.439], [2.145, 10.183, 7.281], [6.48, 2.259, 6.49], [1.133, 9.66, 11.147], [10.131, 0.107, 7.711], [10.202, 5.732, 6.785], [9.59, 6.044, 10.917], [7.892, 6.78, 6.073], [8.597, 5.654, 7.016], [3.987, 2.076, 7.3], [8.492, 9.428, 5.834], [1.325, 8.584, 14.414], [2.21, 7.208, 14.44], [3.386, 6.679, 10.11], [9.183, 3.684, 10.491], [5.31, 1.259, 6.931], [0.48, 10.253, 5.276], [3.306, 2.245, 10.103], [3.064, 2.584, 8.498], [1.294, 10.322, 9.711], [4.865, 7.937, 12.059], [2.675, 5.5, 9.133], [3.375, 7.432, 11.589], [8.815, 4.341, 14.533], [5.433, 10.407, 18.002], [2.558, 2.345, 15.175], [1.722, 9.149, 21.94], [4.137, 10.267, 15.278], [7.527, 6.854, 16.75], [5.206, 2.768, 17.972], [8.721, 9.149, 21.938], [10.055, 9.104, 18.198], [2.102, 7.176, 19.668], [3.473, 8.823, 23.752], [1.519, 3.832, 17.661], [0.298, 2.195, 19.563], [10.392, 10.316, 20.027], [1.718, 1.177, 21.738], [1.844, 0.625, 19.417], [10.498, 5.018, 20.116], [2.992, 5.259, 20.041], [5.221, 3.898, 21.938], [6.953, 2.352, 19.851], [8.722, 3.901, 21.942], [5.767, 8.71, 19.151], [4.02, 7.719, 19.264], [3.471, 1.13, 23.693], [10.47, 6.382, 23.703], [3.473, 10.262, 22.222], [8.726, 5.412, 17.899], [6.972, 6.381, 23.698], [1.723, 3.901, 21.937], [1.926, 6.48, 17.874], [6.704, 10.268, 20.14], [9.666, 7.575, 16.764], [5.194, 1.358, 19.552], [10.474, 3.571, 23.752], [5.678, 7.996, 17.184], [5.221, 7.677, 23.328], [10.471, 10.264, 22.223], [3.251, 2.888, 17.047], [6.97, 3.571, 23.754], [7.667, 7.801, 18.832], [10.471, 8.825, 23.751], [8.719, 1.177, 21.742], [3.635, 10.419, 20.117], [1.601, 3.796, 19.632], [6.132, 5.463, 17.361], [1.642, 9.184, 18.446], [8.852, 1.434, 19.559], [6.973, 3.927, 18.422], [8.721, 7.677, 23.329], [8.723, 6.428, 21.744], [3.473, 6.381, 23.7], [5.221, 2.426, 23.328], [5.219, 1.176, 21.742], [10.471, 1.131, 23.695], [5.886, 9.804, 16.092], [6.97, 8.822, 23.753], [8.042, 2.941, 14.332], [5.219, 6.424, 21.745], [8.544, 2.751, 17.928], [8.722, 2.426, 23.328], [1.721, 7.678, 23.332], [8.709, 0.125, 18.065], [7.197, 5.086, 20.067], [10.472, 5.016, 22.229], [5.222, 9.148, 21.936], [3.472, 5.015, 22.227], [6.972, 1.13, 23.699], [8.846, 6.322, 19.69], [6.972, 5.013, 22.226], [1.72, 6.428, 21.747], [1.722, 2.426, 23.324], [6.973, 10.264, 22.225], [3.471, 3.572, 23.752], [9.246, 1.577, 16.039], [3.665, 4.573, 16.201], [7.01, 0.699, 15.273], [5.618, 2.686, 12.962], [10.455, 7.571, 19.544], [9.6, 8.683, 14.791], [3.476, 1.184, 13.414], [2.263, 9.624, 16.332], [2.37, 0.964, 17.5], [0.253, 5.561, 16.871], [3.125, 2.405, 19.491], [4.08, 6.344, 17.193], [2.419, 8.746, 11.407], [3.317, 7.574, 15.582], [10.114, 3.941, 15.502], [8.11, 5.612, 15.222], [7.485, 8.552, 15.549], [7.14, 1.146, 13.24], [0.1, 10.046, 16.351], [1.458, 3.89, 14.152]]}, "structure_after_r2SCAN": {"cell_angstrom": [10.5, 10.5, 29.0], "elements": "Si O O O O Si Si O O O Si O Si O O Si Si O Si Si O O O O O O O Si O O Si O O O O O O O Si O Si Si O O Si O Si O O O O Si O O O O Si O O O Si O O Si O O Si O O Si Si Si O O O O Hf O O Hf Hf O O O O O Hf O O O O O Hf O O O Hf O O O O O O Hf O O Hf Hf Hf O O O O O Hf O O Hf Hf Hf O O Hf O O Hf O O O O Hf Hf O O Hf O Hf O Hf Hf O Hf Hf O Pm O O O O Lu Pm Lu O Lu O Lu O O O O O Lu O Lu", "tags": "11111010010010001101010101001101001111001001101010010010000111100101101111211121121112111212112221221111212212122111111222222121212211222212222211111111111111111111", "positions_angstrom": [[8.716, 4.802, 11.573], [7.21, 9.449, 11.94], [1.07, 0.361, 12.214], [9.12, 0.187, 13.488], [9.338, 4.692, 13.036], [1.683, 9.349, 5.97], [9.141, 6.888, 9.603], [3.358, 4.165, 8.565], [4.925, 0.256, 5.727], [8.167, 8.024, 10.17], [9.61, 0.079, 6.154], [5.833, 0.377, 8.194], [3.084, 3.625, 11.028], [0.012, 7.313, 8.846], [5.95, 8.423, 5.398], [5.747, 9.278, 8.464], [8.326, 2.307, 10.108], [2.62, 3.245, 12.496], [7.364, 8.308, 6.242], [5.942, 3.535, 11.632], [2.105, 6.207, 7.813], [0.862, 5.87, 14.737], [8.967, 1.576, 5.976], [0.027, 2.416, 13.176], [4.511, 8.769, 7.518], [5.479, 9.057, 9.993], [7.072, 8.589, 7.825], [4.584, 9.181, 5.924], [9.122, 1.21, 11.079], [5.067, -0.02, 12.304], [1.116, 0.447, 8.275], [7.076, 4.723, 11.755], [8.209, 4.13, 6.666], [3.106, 8.949, 5.246], [8.667, 7.582, 12.913], [2.549, 6.631, 12.83], [6.799, 2.375, 10.73], [4.617, 4.244, 11.004], [8.014, 2.541, 6.898], [8.266, 6.064, 8.566], [8.571, 8.514, 11.665], [0.682, 6.831, 7.441], [0.907, 7.991, 6.363], [10.09, 9.039, 11.313], [5.609, 9.163, 11.591], [1.533, 2.036, 8.26], [10.071, 1.092, 12.502], [8.243, 2.182, 8.47], [1.956, 4.661, 10.388], [2.145, 10.183, 7.281], [6.48, 2.259, 6.49], [1.06, 9.627, 11.139], [10.131, 0.107, 7.711], [10.202, 5.732, 6.785], [9.512, 6.029, 10.893], [7.892, 6.78, 6.073], [8.597, 5.654, 7.016], [3.987, 2.076, 7.3], [8.492, 9.428, 5.834], [0.945, 8.47, 14.192], [1.814, 7.096, 14.264], [3.354, 6.673, 10.088], [9.085, 3.668, 10.467], [5.31, 1.259, 6.931], [0.48, 10.253, 5.276], [3.27, 2.236, 10.105], [3.064, 2.584, 8.498], [1.257, 10.32, 9.716], [4.769, 7.844, 12.057], [2.675, 5.5, 9.133], [3.269, 7.386, 11.574], [8.585, 4.165, 14.39], [4.999, 10.221, 17.735], [2.288, 2.009, 15.009], [1.271, 8.893, 21.671], [3.838, 10.114, 14.975], [7.096, 6.652, 16.507], [4.768, 2.589, 17.726], [8.27, 8.893, 21.669], [9.673, 8.917, 17.96], [1.679, 6.936, 19.422], [3.022, 8.567, 23.484], [1.116, 3.607, 17.435], [-0.143, 1.938, 19.292], [9.951, 10.066, 19.772], [1.267, 0.92, 21.469], [1.421, 0.387, 19.19], [10.048, 4.78, 19.843], [2.553, 5.009, 19.779], [4.77, 3.641, 21.669], [6.507, 2.129, 19.586], [8.271, 3.645, 21.673], [5.308, 8.499, 18.878], [3.591, 7.458, 18.979], [3.02, 0.874, 23.424], [10.019, 6.126, 23.434], [3.022, 10.006, 21.953], [8.277, 5.206, 17.657], [6.521, 6.125, 23.429], [1.272, 3.645, 21.668], [1.528, 6.239, 17.639], [6.269, 10.035, 19.872], [9.249, 7.41, 16.554], [4.751, 1.144, 19.307], [10.023, 3.315, 23.483], [5.249, 7.814, 16.909], [4.77, 7.42, 23.059], [10.02, 10.008, 21.954], [2.852, 2.67, 16.854], [6.519, 3.315, 23.485], [7.187, 7.56, 18.596], [10.02, 8.568, 23.482], [8.268, 0.921, 21.473], [3.213, 10.159, 19.851], [1.15, 3.546, 19.397], [5.684, 5.245, 17.067], [1.245, 8.977, 18.169], [8.391, 1.196, 19.301], [6.544, 3.724, 18.162], [8.27, 7.421, 23.06], [8.272, 6.172, 21.475], [3.022, 6.125, 23.431], [4.77, 2.169, 23.059], [4.768, 0.92, 21.473], [10.02, 0.875, 23.426], [5.544, 9.636, 15.852], [6.519, 8.566, 23.484], [7.827, 2.77, 14.124], [4.768, 6.168, 21.476], [8.114, 2.538, 17.692], [8.27, 2.17, 23.059], [1.27, 7.422, 23.063], [8.274, -0.097, 17.797], [6.754, 4.857, 19.803], [10.021, 4.76, 21.96], [4.771, 8.891, 21.667], [3.021, 4.758, 21.958], [6.521, 0.874, 23.43], [8.4, 6.113, 19.441], [6.521, 4.757, 21.958], [1.269, 6.172, 21.478], [1.271, 2.17, 23.055], [6.522, 10.008, 21.956], [3.02, 3.316, 23.483], [8.865, 1.401, 15.887], [3.084, 4.365, 15.85], [6.754, 0.536, 15.125], [5.41, 2.605, 12.836], [10.032, 7.332, 19.259], [9.239, 8.563, 14.659], [3.332, 1.144, 13.224], [1.905, 9.545, 16.043], [1.999, 0.784, 17.304], [-0.174, 5.394, 16.69], [2.703, 2.173, 19.29], [3.642, 6.142, 16.927], [2.372, 8.742, 11.378], [2.891, 7.473, 15.427], [9.82, 3.711, 15.396], [7.789, 5.401, 15.041], [7.088, 8.342, 15.29], [6.947, 1.053, 13.097], [-0.284, 9.947, 16.146], [1.333, 3.774, 14.166]]}, "notes_on_the_results": {"known_limit": "Where our DFT code holds a lanthanide's 4f shell in the core, it uses pslibrary's PAW files with an added f projector. That projector was set by agreement with VASP, so a repeat in VASP isn't wholly independent. "}, "run_times": ["melt and quench of 2 cells with the learned potential PET-MAD, 64 runs (164 atoms): 2,552 to 5,030 s each on 4 vCPUs (AMD EPYC, Intel Xeon).", "r²SCAN relaxation in our DFT code, 128 runs (164 atoms): 147 to 1,136 s each on 16 vCPUs (AMD EPYC, Intel Xeon).", "HSE06 single point in our DFT code, 4 runs (164 atoms): 464 to 1,301 s each on 16 vCPUs (AMD EPYC, Intel Xeon)."]}